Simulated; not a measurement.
{"formula": "La2(SeO3)3", "space_group": "Pnma", "property": "point defect", "of": {"defect": "Ca on La's site"}, "method": {"name": "r²SCAN supercell at one k-point, searched from several starting structures in PBEsol, relaxed in VASP, given its energies by single points in our DFT code, corrected for its size, and set against HSE06's band edges", "program": "VASP 6.6.1 for the supercells' structures, with our DFT code for their energies, our DFT code for the band edges and the permittivity, and pydefect 0.10.1 for the correction", "known_error": "Twenty-four acceptors' levels were 0.26 eV from measured ones on average, and mostly too deep, and localised holes were up to 0.8 eV too deep; formation energies were 0.5 eV off for Schottky and Frenkel pairs, nearly all in halides, and a like calculation of neutral oxygen vacancies was 0.8 eV off. All those tests but the oxygen vacancies' had VASP's energies for the supercells, and not our DFT code's. The cells weren't relaxed again in our DFT code, which would usually change the energies only slightly."}, "notes": ["Charges from +1 to −1 were calculated, in a supercell of 112 atoms whose images lie 11.1 Å apart. There, at one mean-value k-point, away from Γ, VASP relaxed twelve defect structures with PBEsol, and then, with r²SCAN, the best at each charge that the defect held. A relaxation stops, often at its first step in the second functional, once it is predicted to gain under 4 meV more in the first or 8 meV in the second, and that gain is counted. One that runs out of steps may have up to 50 meV left. The size correction (after Kumagai and Oba) uses a static permittivity of 11.0 to 12.3 by axis.", "This Ca has no valence electron left to give once the defect's charge is −1, so at +1 the further holes are on the host's atoms. Only the nearest neighbours are listed, so longer bonds may be left out. HSE06 often makes so wide a gap too narrow, by a few tenths of an eV or, in the widest, by over 2 eV, so levels may lie further from one edge or both than is given, and one just inside the true gap may be missed. The edges' error also passes into the formation energies of charged states, and of those with a shallow or localised carrier.", "The remaining notes are on the crystal's structure and ground state.", "The gap in r²SCAN is typically 20 to 30% too narrow, by our tests."], "caution": "Some of these results are doubtful; see the notes after them.", "values": {"host_band_gap_eV": 5.05, "stable_charges": [1, 0, -1], "transition_levels": [{"charges": "+1/0", "above_valence_band_eV": null, "below_conduction_band_eV": null}, {"charges": "0/-1", "above_valence_band_eV": 1.03, "below_conduction_band_eV": 4.03, "kind": "hole localised at the defect"}], "formation_energy_with_fermi_level_at_valence_band_top_eV": {"+1": null, "0": 1.44, "-1": 2.46}, "formation_energy_with_fermi_level_in_mid_gap_eV": -0.06, "growth_for_these_energies": {"favours_the_defect": "most", "chemical_potentials_from_elements_at_0_K_eV": {"Ca": -6.6, "La": -8.92}, "in_equilibrium_with": ["O₂ gas at 1000 K and 1 bar", "solid Ca₂(Se₂O₅)(SeO₃) from the Materials Project"]}, "unpaired_electrons": {"+1": null, "0": 1, "-1": 0}}, "structure": {"cell": {"a": 8.476, "b": 14.327, "c": 7.1}, "sites": [["La", "8d", 0.1987, 0.0639, 0.1813], ["Se", "4c", 0.4572, 0.25, 0.408], ["Se", "8d", 0.0478, 0.1245, 0.68], ["O", "4c", 0.1565, 0.25, 0.0682], ["O", "8d", 0.0572, 0.6557, 0.7618], ["O", "8d", 0.0745, 0.0403, 0.8508], ["O", "8d", 0.1149, 0.575, 0.413], ["O", "8d", 0.2004, 0.0974, 0.534]], "relaxed_in": "r²SCAN", "starting_structure": "a measured one from the Crystallography Open Database"}, "ground_state": {"method": "r²SCAN", "program": "our DFT code", "energy_above_hull_meV_per_atom": 0, "magnetic_order": "none"}, "notes_on_the_results": {"notes": ["Aligned by the mean electrostatic potential, HSE06's valence-band top lies 0.59 eV below r²SCAN's, and its conduction-band bottom 0.42 eV above r²SCAN's, whose gap is 4.04 eV with the supercell's settings. Unless it is said below, a deep level stays put while those edges move, so its depth changes by that edge's shift.", "The formation energies and levels are from single points in our DFT code with r²SCAN, at the same k-point, on the structures that VASP relaxed: the perfect cell's and the defect's at charges of +1, 0 and −1, and also as the trapped hole distorts it. The elements' energies are our DFT code's too, as the chemical potentials are. The structures, the spins, the orbitals that decide which states count and the relaxation that follows a capture are VASP's. So are r²SCAN's own gap and band edges above, and the energy by which the perfect crystal traps a carrier, which therefore compares only roughly with the energies here.", "The level (+1/0) isn't settled, since if the localised hole comes out too deep, it comes out too near the valence band. At the level (0/−1) the hole is localised on and around one O (one with 1 Ca, 1 La and 1 Se neighbours). Its energy is taken from the orbital that it empties, in the distorted cell with that orbital filled, since r²SCAN would spread it out, and moves with the valence-band top from r²SCAN to HSE06. In our tests holes that spread this far over their neighbours came out 0.2 to 0.3 eV too deep in a cell of the usual size.", "At a charge of −1, it has 9 O at 2.44 to 2.79 Å, where La had 10 O at 2.48 to 2.81 Å (of which 1 O is now 3.15 Å away). At a charge of +1, it has 8 O at 2.39 to 2.86 Å, where La had 10 O at 2.48 to 2.81 Å (of which 2 O are now 3.27 to 3.34 Å away), and lies 0.4 Å off the site, and one O atom has moved 1.4 Å off its site, and two O have formed a bond of 1.43 Å. At a charge of 0 the defect has the localised hole. 32% of its orbital is on one O, with 45% in all on four more O and 14% on one Se nearby. The first O's bond to Se, of 1.68 Å, hardly changes, its bond to Ca, of 2.44 Å, lengthens by 0.05 Å, and its bond to La, of 2.60 Å, lengthens by 0.17 Å.", "The following capture's numbers are only for information, and aren't settled, since the carrier is loosely trapped, and in GaN such a one's emission came out 0.8 eV too low. At a charge of 0 the defect can capture an electron from the conduction-band bottom, which frees 4.03 eV. The atoms then move, by 4.3 amu^½ Å in mass-weighted distance, and give 0.87 eV to phonons, so the emission peaks at 3.15 eV. Of that relaxation, 0.29 eV is the correction for the cell's size, mostly for the ions' polarisation beyond it. The motion and its forces are only those within the cell. By the forces that set off that motion, the phonons' mean energy is 50 meV, and so the Huang–Rhys factor is 17. That makes the band 0.49 eV wide at half its height in the cold, and 0.57 eV at 300 K. The two states' parabolas cross 2.8 eV up, which is the classical barrier to capture without light. Any error in HSE06's gap passes into these energies.", "Much of the conduction-band bottom lies on La, whose 4f levels r²SCAN misplaces, so the defect's levels are less sure than usual.", "By this method a hole also traps itself in the perfect crystal, by 0.65 eV, so no more than the rest of its depth binds it to the defect.", "O₂ is taken as no richer than at 1000 K and 1 bar, and all else is at 0 K. With the Fermi level less than 2.59 eV below the conduction-band bottom its energy is below zero, so it would form until it had pushed the Fermi level back.", "With two or more holes, this defect may have a lower structure than the search found, since two O atoms can then bond, and not every pair was tried. So the values that this is likeliest to change aren't given, and the others are for the structures that were found.", "The remaining notes are on the crystal's structure and ground state.", "Learned potentials relaxed some other structures of this formula and put them higher, and DFT didn't calculate them, so one may still be lower."]}, "run_times": {"this_property": ["Our DFT code, r²SCAN single point (56 atoms, 12 k-points): 23 s on 4 vCPUs (AMD EPYC).", "Our DFT code, HSE06 single point with band energies (56 atoms, 8 k-points, bands at 1 k-point): 6.2 min on 32 vCPUs (AMD EPYC).", "Our DFT code, r²SCAN single point with band energies (56 atoms, 24 k-points, bands at 4 k-points): 18 s on 16 vCPUs (AMD EPYC).", "Our DFT code, r²SCAN DFPT Γ-point phonons, permittivity and Born charges with their ground state (56 atoms, 12 k-points, further k-points of its own for the field's response): 3.9 min on 16 vCPUs (AMD EPYC).", "pydefect, finite-size charge corrections, 23 runs: 2 to 8 s each on 4 vCPUs, summing to 59 s.", "Our DFT code, r²SCAN single point, 5 runs (112 atoms, 1 k-point): from 41 s (charged cell) to 94 s (spin-polarised) on 4 vCPUs (Intel Xeon), summing to 5.2 min.", "Our DFT code, r²SCAN single point with band energies (56 atoms, 24 k-points, bands at 12 k-points): 7.1 min on 4 vCPUs (Intel Xeon).", "Its runs, timed or not, include those on the perfect crystal, and any on an element, but not those behind its hull of competing phases."]}}